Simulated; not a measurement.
{"formula": "Al3BN4", "space_group": "Cm", "property": "surface energy and band edges", "of": {"face": "(3 1 -3)", "terminations": ["Al3BN3, with N at 0.16 Å beneath it as cut", "N, with Al3BN3 at 0.16 Å beneath it as cut"]}, "method": {"name": "r²SCAN on a slab", "program": "dft"}, "notes": ["The cut breaks 12.1 Al–N (1.81 to 1.93 Å) and 4.0 B–N (1.61 to 1.79 Å) bonds per nm², for the two new faces together.", "The slab's two sides differ, so its energy and stress are their means, and any pair of numbers is in the order of the terminations.", "The slab is bare and stoichiometric. A learned potential (PET-OMat) chose its cut.", "The remaining notes are on the crystal's structure and ground state.", "The gap in r²SCAN is typically 20 to 30% too narrow, by our tests."], "caution": "Some of these results are doubtful; see the notes after them.", "structure": {"cell": {"a": 10.835, "b": 2.993, "c": 5.17, "beta": 117.64}, "sites": [["Al", "2a", 0, 0, 0], ["Al", "2a", 0.2391, 0, 0.5791], ["Al", "2a", 0.4838, 0, 0.4781], ["B", "2a", 0.7332, 0, 0.0493], ["N", "2a", 0.0495, 0, 0.3857], ["N", "2a", 0.2869, 0, 0.2625], ["N", "2a", 0.5668, 0, 0.8904], ["N", "2a", 0.7998, 0, 0.8281]], "relaxed_in": "r²SCAN", "starting_structure": "an ordered model of a disordered alloy, made by putting other elements into a structure from the Materials Project or the Crystallography Open Database and relaxing it with the learned potential PET-OMat", "slab": {"atoms": 88, "thickness_A": 16.4, "surface_cell": {"a": 7.04, "b": 7.09, "gamma": 85.6}}}, "values": {"mean_surface_energy_J_per_m2": null, "ionisation_energy_eV": null, "electron_affinity_eV": null}, "ground_state": {"method": "r²SCAN", "program": "dft", "energy_above_hull_meV_per_atom": 259, "magnetic_order": "none"}, "notes_on_the_results": {"notes": ["As cut, the slab has an electric field inside, from a polar cut or from charge that passes between its sides, and it wasn't relaxed. Another termination of this face needn't have one. Such a field tilts a slab's levels, and makes its energy depend on its thickness. So its figures are unreliable, and none is given as a value."], "on_the_method": {"known_error": "None applies, since it gives no value."}}, "run_times": {"this_property": ["The learned potential PET-OMat, first guess at the structure, which DFT may not use (8 atoms): 8 s on 4 vCPUs (Intel Xeon).", "The learned potential PET-OMat, screening and relaxations of candidate slabs, 5 runs (at most 128 atoms): from 39 s (1 face) to 5.7 min (14 faces) on 16 vCPUs (Intel Xeon), summing to 11 min.", "r²SCAN relaxation in a fixed cell, 2 runs (8 k-points, cell with vacuum): 16 s (56 atoms, 5 steps) and 34 s (88 atoms, 6 steps) on 16 vCPUs (AMD EPYC).", "r²SCAN single point, 10 runs: from 11 s (48 atoms, 16 k-points, cell with vacuum) to 3.0 min (80 atoms, 100 k-points, cell with vacuum) on 16 vCPUs (AMD EPYC), summing to 8.4 min.", "r²SCAN single point, 6 runs: from 6 s (8 atoms, 160 k-points) to 38 s (56 atoms, 6 k-points, cell with vacuum) on 4 vCPUs (AMD EPYC), summing to 80 s.", "r²SCAN single point with band energies (88 atoms, 12 k-points, bands at 22 k-points, cell with vacuum): 55 s on 16 vCPUs (AMD EPYC).", "r²SCAN single point with band energies, 2 runs (8 atoms, bands at 1 k-point): 4 s (80 k-points) and 4 s (108 k-points) on 4 vCPUs (AMD EPYC).", "HSE06 single point with band energies (8 atoms, 80 k-points, bands at 1 k-point): 7 s on 16 vCPUs (AMD EPYC).", "HSE06 single point (56 atoms, 6 k-points, cell with vacuum): 5.0 min on 16 vCPUs (AMD EPYC).", "Together these used 7.1 vCPU-hours.", "These runs were for 5 cuts of its faces together."]}}